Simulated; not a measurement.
{"formula": "Ni4Rh2Cu3", "space_group": "C2/m", "property": "magnetic ground state among collinear orders", "method": {"name": "r²SCAN", "program": "dft", "known_error": "On metals of V to Ni other than oxides and halides in our tests, it told rightly whether a magnet has a net moment or is an antiferromagnet in 82 of 96, made strong magnets' net moments 14% too large on average, and gave moments to 13 of 22 that have no magnetic order. Its competing phases and elements may have used any of our builds. Put on one zero, their energies agreed within 0.13 meV per atom in nine of ten, but about one magnetic run in fifty ended in another state."}, "notes": ["The moments are spins alone, and a site's is that within a sphere whose radius is about 0.4 of its atom's shortest bond.", "A label such as Ni1 counts that element's sites, in the structure's order.", "Moments that are too large can reverse the polarisation's sign, as they do in iron.", "In our tests r²SCAN made most magnetic metals' net moments too large, a few by over half. A weak moment can be several times too large, and even a large one may not be real."], "caution": "Some of these results are doubtful; see the notes after them.", "values": {"magnetic_order": "ferromagnetic", "kind_of_order_is_decided_in_this_method": true, "net_moment_μB_per_formula_unit": 4.66, "magnetisation_T": 0.52, "site_moments_μB": {"Ni1": 0.84, "Ni2": 0.81, "Rh": 0.71, "Cu1": 0.11, "Cu2": 0.07}, "spin_polarisation_at_fermi_level_percent": -67, "list_of_orders": [{"order": "parallel spins", "energy_meV_per_magnetic_atom": 0}, {"order": "spins opposed in none of the Ni2–Ni2 pairs at 2.47 Å, none of the Ni1–Rh pairs at 2.54 Å, all of the Ni2–Rh pairs at 2.59 Å and 1/3 of the Rh–Rh pairs at 3.58 Å (0.4 μB on Rh)", "energy_meV_per_magnetic_atom": 32}, {"order": "spins opposed in none of the Ni2–Ni2 pairs at 2.47 Å, all of the Ni1–Rh pairs at 2.54 Å, none of the Ni2–Rh pairs at 2.59 Å and none of the Rh–Rh pairs at 3.58 Å (0.3 μB on Rh)", "energy_meV_per_magnetic_atom": 37}, {"order": "spins opposed in all of the Ni2–Ni2 pairs at 2.47 Å, none of the Ni1–Rh pairs at 2.54 Å, none of the Ni2–Rh pairs at 2.59 Å and none of the Rh–Rh pairs at 3.58 Å (0.4 to 0.8 μB on Ni and 0.5 μB on Rh)", "energy_meV_per_magnetic_atom": 46}]}, "structure": {"cell": {"a": 10.85, "b": 3.58, "c": 5.721, "beta": 108.81}, "sites": [["Ni", "4i", 0.2226, 0, 0.3311], ["Ni", "4i", 0.3286, 0, 0.0021], ["Rh", "4i", 0.4414, 0, 0.6707], ["Cu", "2a", 0, 0, 0], ["Cu", "4i", 0.1155, 0, 0.6723]], "relaxed_in": "r²SCAN", "starting_structure": "a calculated one from the Alexandria database"}, "ground_state": {"method": "r²SCAN", "program": "dft", "energy_above_hull_meV_per_atom": 60}, "notes_on_the_results": {"notes": ["By their coarse meshes of k-points, the list's energies can be several meV off.", "The polarisation is averaged over about 0.1 eV, and is negative since it favours the minority spin.", "This is the lowest state found from 34 collinear starts. The list's distances and energies, per Ni or Rh atom, are from rougher runs with fewer k-points, on the structure relaxed from parallel spins. With the two compared states relaxed and with the full k-points, the best other state lies 31 meV per Ni or Rh atom higher. The list leaves out further states, from +46 up.", "The ground state leaves out spin–orbit coupling, which is strong on Rh, and can change or remove the moments, and with them the order and any gap."]}}